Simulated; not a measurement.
{"formula": "AgAl3As2Te2", "space_group": "P-4m2", "property": "point defect", "of": {"defect": "Ag vacancy"}, "method": {"name": "DD-RSH-CAM supercell at one k-point, with the atoms held where r²SCAN+rVV10 left them after a search in PBEsol, and corrected for its size", "program": "VASP 6.6.1, with our DFT code for the band gap and the permittivities, and pydefect 0.10.1 for the correction"}, "notes": ["Charges from +1 to −1 were calculated, in a supercell of 64 atoms whose images lie 11.7 Å apart. There, at one mean-value k-point, away from Γ, VASP relaxed six defect structures with PBEsol, and then, with r²SCAN+rVV10, the best at each charge that the defect held. A relaxation stops, often at its first step in the second functional, once it is predicted to gain under 4 meV more in the first or 8 meV in the second, and that gain is counted. One that runs out of steps may have up to 50 meV left. The size correction (after Kumagai and Oba) uses a static permittivity of 9.8.", "A shallow level's depth isn't the hybrid's own, since the model takes its mass and permittivity from the study in r²SCAN.", "The remaining notes are on the crystal's structure and ground state.", "r²SCAN+rVV10 puts Cu's and Ag's filled d levels too high, so such a compound's gap is typically 0.6 to 1.1 eV too narrow, and can close."], "caution": "Some of these results are doubtful; see the notes after them.", "values": {"host_band_gap_eV": 1.73, "stable_charges": [0, -1], "transition_levels": [{"charges": "0/-1", "above_valence_band_eV": 0.09, "below_conduction_band_eV": 1.63, "kind": "shallow acceptor"}]}, "structure": {"cell": {"a": 4.123, "c": 12.369}, "sites": [["Ag", "1a", 0, 0, 0], ["Al", "1d", 0, 0, 0.5], ["Al", "2f", 0.5, 0.5, 0.2775], ["As", "2g", 0, 0.5, 0.3886], ["Te", "2g", 0, 0.5, 0.8522]], "relaxed_in": "r²SCAN+rVV10", "starting_structure": "a calculated one, made by putting other elements into a structure from the Materials Project or the Crystallography Open Database and relaxing it with the learned potential PET-OMat"}, "ground_state": {"method": "r²SCAN+rVV10", "program": "our DFT code", "energy_above_hull_meV_per_atom": 32, "magnetic_order": "none"}, "notes_on_the_results": {"notes": ["VASP then ran DD-RSH-CAM on two of the defect's structures and on the perfect cell, with the atoms held. Those are the states that were stable in r²SCAN or might become so, and the hybrid hasn't tested any other charge. The valence-band top is the perfect cell's highest level, moved by r²SCAN's step from its k-point to the true top, and the gap of 1.7 eV is DD-RSH-CAM's by our DFT code. These values leave out spin–orbit coupling, which narrows the ground state's gap by 0.03 eV. DD-RSH-CAM's share of exact exchange falls from 100% at short range to 12% at long range, which is the inverse of the crystal's electronic permittivity, and is half way between at 0.4 Å.", "As the Fermi level rises through the gap, the defect's charge goes from 0 to −1. (0/−1) is shallow: no deeper state of its hole was found, and a hydrogen-like model with a calculated band mass of 0.67 free-electron masses binds it by roughly 0.094 eV. No positive state was found to be stable in the gap.", "Counting from the valence-band top, the study from r²SCAN+rVV10's energies, in HSE06's gap of 1.5 eV, has (0/−1) shallow, about 0.094 eV from the valence-band top by a hydrogen-like model.", "At a charge of −1, its 4 nearest Te (at first 2.76 Å away) move about 0.2 Å inwards.", "In DD-RSH-CAM some of the charge is in a band at a charge of 0, so that state is left out.", "These further numbers aren't settled. A state at a charge of 0 isn't counted, since some of the charge is in a band. If it is counted, then by DD-RSH-CAM's own states, at 0 and −1, (0/−1) lies 0.43 eV above the valence-band top. The energy of so spread a hole depends on the cell. At its one k-point, the perfect crystal's highest filled level lies 0.02 eV below the valence-band top, and the hole gains up to 0.19 eV by exchange with itself."], "on_the_method": {"known_error": "This sort of defect wasn't checked systematically, but donors' levels deeper than 0.1 eV were 0.4 eV from measured ones on average, and anion vacancies' 0.2 eV."}}, "run_times": {"this_property": ["Our DFT code, r²SCAN DFPT permittivity and Born charges with their ground state (8 atoms, 128 k-points, 432-point k-mesh for the density and further k-points of its own for the field's response): 34 s on 16 vCPUs (AMD EPYC).", "Our DFT code, RPA@r²SCAN dielectric matrix at one q-point with its ground state (8 atoms, 4 k-points, 877 empty bands, 150 eV screening cutoff): 12 s on 16 vCPUs (AMD EPYC).", "Our DFT code, DD-RSH-CAM single point (8 atoms, 147 k-points): 93 s on 16 vCPUs (AMD EPYC).", "Our DFT code, DD-RSH-CAM's screened stand-in single point with band energies (8 atoms, 147 k-points, bands at 3 k-points): 1.9 min on 16 vCPUs (AMD EPYC).", "Our DFT code, r²SCAN single point, 2 runs (8 atoms): 10 s (50 k-points) and 10 s (243 k-points) on 4 vCPUs.", "Our DFT code, r²SCAN single point with band energies, 2 runs (8 atoms, 50 k-points): 9 s (bands at 10 k-points) and 12 s (bands at 42 k-points) on 4 vCPUs (AMD EPYC).", "Our DFT code, HSE06 single point with band energies (8 atoms, 147 k-points, bands at 3 k-points): 1.8 min on 16 vCPUs (AMD EPYC).", "Our DFT code, r²SCAN single point with band energies (8 atoms, 147 k-points, bands at 4 k-points): 8 s on 4 vCPUs (AMD EPYC).", "Our DFT code, r²SCAN DFPT Γ-point phonons, permittivity and Born charges with their ground state (8 atoms, 128 k-points, 432-point k-mesh for the density and further k-points of its own for the field's response): 54 s on 16 vCPUs (AMD EPYC).", "pydefect, finite-size charge corrections, 6 runs: 2 to 3 s each on 4 vCPUs (AMD EPYC), summing to 13 s.", "Its runs, timed or not, include those on the perfect crystal, and the semilocal search for the defect's structures."]}}